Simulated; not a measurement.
{"formula": "FrSmO2", "space_group": "R-3m", "property": "refractive index and optical absorption", "method": {"name": "r²SCAN by independent particles, moved to HSE06's gap, without excitons, local fields, phonons or spin–orbit coupling", "program": "our DFT code", "known_error": "We have no test with 4f electrons held in the core, and in our tests on 54 other crystals with direct gaps over 1.2 eV, it missed the refractive index measured below the gap by 3% on average."}, "notes": ["The 4f electrons of Sm are held in the core, so every transition from or to them is missing, and the real crystal can absorb light below these onsets.", "The onsets share the error of HSE06's gap. In our tests on six semiconductors with 4f electrons in the core, HSE06's gap was narrower than the measured one, mostly an edge of absorption, by 0.35 eV on average and by up to 0.6.", "Coordinates of k are in the reciprocal axes of the conventional cell.", "The remaining notes are on the crystal's structure and ground state.", "Nearly all the compounds of Fr from which the hull is built are copies of like elements' compounds, so a missing competing phase is likelier than usual.", "Sm is calculated as trivalent, with its 4f electrons held in the core, so their moment and levels are left out. Its PAW file is pslibrary's, regenerated with an added f projector that was set by agreement with VASP.", "Sm's empty 4f level may really lie below the conduction band, and narrow the gap.", "The gap in r²SCAN is usually too narrow, unless a real 4f level lies inside it.", "The ground state's values with spin–orbit coupling are our DFT code's without it, plus the changes that VASP finds in r²SCAN, since our DFT code can't add it with our PAW files that hold 4f electrons in the core."], "caution": "Some of these results are doubtful; see the notes after them.", "values": {"refractive_index_at_long_wavelengths": 1.97, "electronic_permittivity": 3.9, "refractive_index_at_589_nm": 2.01, "refractive_index_at_589_nm_by_polarisation": {"across c": 2.04, "along c": 1.96}, "birefringence_at_long_wavelengths": 0.075, "birefringence_at_589_nm": 0.077, "abbe_number": 34, "onset_of_direct_absorption_at_1_per_μm_eV": 3.95, "onset_above_band_gap_eV": 0.2, "onset_of_direct_absorption_at_10_per_μm_eV": 5.49, "direct_absorption_at_589_nm_per_μm": 0, "efficiency_of_an_ideal_solar_cell_0.5_μm_thick_by_direct_absorption_percent": 0.1}, "structure": {"cell": {"a": 3.659, "c": 21.028}, "sites": [["Fr", "3a", 0, 0, 0], ["Sm", "3b", 0, 0, 0.5], ["O", "6c", 0, 0, 0.2211]], "relaxed_in": "r²SCAN", "starting_structure": "a guess, made by putting other elements into another crystal's structure, with its cell estimated from like compounds, by learned potentials and a fit to DFT's volumes"}, "ground_state": {"method": "r²SCAN", "program": "our DFT code", "energy_above_hull_meV_per_atom": 2, "magnetic_order_without_4f_moments": "none"}, "notes_on_the_results": {"notes": ["Every transition is moved up by 0.84 eV, which makes the least direct gap 3.87 eV, as in HSE06. The band gap in HSE06 is 3.75 eV, and without phonons nothing is absorbed between the two.", "The transition across r²SCAN's least direct gap, at the zone-boundary point k = (0, 0.5, 1), is weak: its Kane energy 2|p|²/m is 0.39 eV, as a mean over polarisations (0.13 across c and 0.91 along c). The first transition at that point whose mean Kane energy is 1 eV or more lies 2.99 eV higher.", "Some polarisation reaches 1 per μm at 3.89 eV, and at 4.12 eV all of them do, a spread of 0.23 eV. By axis, it is first reached at 4.12 eV across c and 3.89 eV along c.", "Up to 11 eV, the mean ε₂, smoothed by 0.1 eV, has a peak of 5.5 at 8.5 eV.", "Spin–orbit coupling, which is left out, narrows the least direct gap by an estimated 0.09 eV, and may move the onsets by as much."]}, "run_times": {"this_property": ["Our DFT code, HSE06 single point with band energies (4 atoms, 196 k-points, bands at 4 k-points): 3.1 min on 16 vCPUs (Intel Xeon).", "Our DFT code, r²SCAN single point with independent-particle optics, 2 runs (4 atoms, 242 k-points): 11 s (1 k-point for the optics, 14 empty bands) and 3.2 min (22 empty bands, k·p interpolation between the k-points) on 4 vCPUs (Intel Xeon).", "Together these used 64 vCPU-minutes."]}}